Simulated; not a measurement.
{"formula": "SrNi3Ir2", "space_group": "Cmcm", "property": "band gap", "method": {"name": "HSE06, without phonons or spin–orbit coupling", "program": "dft", "known_error": "In our tests HSE06 closed several narrow gaps, of up to 0.3 eV, and an optical one of 0.75 eV. A zero can also be false where the real crystal has a lower symmetry."}, "notes": ["The remaining notes are on the crystal's structure and ground state.", "r²SCAN can give a metal moments that are too large, or that the real one lacks, and can choose the wrong order."], "values": {"band_gap_eV": 0.0}, "structure": {"cell": {"a": 9.818, "b": 8.073, "c": 5.1}, "sites": [["Sr", "4c", 0, 0.1811, 0.25], ["Ni", "4c", 0, 0.5765, 0.25], ["Ni", "8g", 0.1993, 0.7677, 0.25], ["Ir", "8e", 0.2927, 0, 0]], "relaxed_in": "r²SCAN", "starting_structure": "a calculated one from the Alexandria database"}, "ground_state": {"method": "r²SCAN", "program": "dft", "energy_above_hull_meV_per_atom": 86, "band_gap_eV": 0.0, "band_gap_with_spin_orbit_eV": 0.0, "magnetic_order": "ferromagnetic"}, "notes_on_the_results": {"notes": ["Neither spin has a gap at the Fermi level in HSE06."]}, "run_times": {"this_property": ["HSE06 single point with band energies (12 atoms, 90 k-points, bands at 12 k-points, spin-polarised): 13 min on 16 vCPUs (Intel Xeon).", "HSE06 single point (12 atoms, 90 k-points, spin-polarised): 2.2 min on 16 vCPUs (AMD EPYC).", "Together these used 4.2 vCPU-hours."]}}